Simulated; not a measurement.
{"material": "amorphous Zr₃₃Si₃₁Ti₁₉Hf₁₇ oxide", "nominal_atomic_percent": {"Hf": 5.67, "O": 66.67, "Si": 10.33, "Ti": 6.33, "Zr": 11.0}, "how_its_cells_were_made": "The learned potential PET-MAD-S 1.6 cooled 6 melts of about 100 atoms (starting temperature 3800 to 4300 K) at 84 to 95 K/ps, with its pressure corrected to DFT's, to 45% of their starting temperature, and then to 300 K in a few ps. VASP, in r²SCAN+rVV10 without spin, then relaxed each glass's atoms and volume at 0 K. Springs kept the hot anions from pairing. So fast a quench leaves more disorder than a real glass has, and the composition may really crystallise or unmix.", "cell": "Number 4 of 6. One cell's values scatter about the glass's.", "atoms_in_the_cell": {"Hf": 6, "O": 66, "Si": 10, "Ti": 6, "Zr": 11}, "structure": {"method": "A learned potential's quench, last relaxed in r²SCAN+rVV10 by our DFT code.", "cubic_cell_side_angstrom": 10.975, "positions_angstrom": {"Hf": [[2.94, 3.07, 8.97], [3.91, 6.78, 4.45], [7.39, 2.33, 2.45], [4.36, 0.64, 0.93], [9.12, 10.61, 0.01], [10.52, 9.89, 7.88]], "O": [[5.83, 5.51, 0.4], [2.3, 5.16, 0.62], [6.74, 8.49, 9.94], [5.9, 6.16, 4.09], [9.71, 0.86, 7.66], [3.83, 4.83, 5.01], [1.0, 7.27, 1.72], [10.58, 3.72, 1.02], [7.46, 1.82, 6.78], [9.96, 6.34, 0.12], [10.8, 8.13, 7.02], [7.45, 3.34, 8.94], [6.86, 0.64, 3.17], [3.5, 0.82, 2.76], [8.91, 0.01, 4.75], [4.2, 10.68, 10.03], [10.94, 2.27, 4.31], [3.73, 6.69, 6.71], [9.89, 9.41, 9.73], [0.77, 5.59, 7.67], [3.4, 6.47, 2.62], [1.03, 7.81, 9.64], [3.02, 4.26, 7.48], [8.64, 6.48, 2.38], [7.78, 0.44, 9.73], [0.64, 10.45, 6.09], [2.5, 10.25, 0.76], [2.4, 2.02, 4.93], [6.07, 7.71, 1.57], [1.22, 3.21, 9.99], [10.2, 1.5, 10.38], [6.3, 3.99, 2.79], [7.22, 9.13, 3.44], [3.94, 7.97, 9.04], [9.05, 1.46, 1.58], [5.89, 10.86, 7.93], [3.3, 7.63, 0.37], [1.22, 2.17, 7.58], [1.15, 4.37, 5.26], [8.24, 9.19, 1.15], [5.02, 2.29, 4.43], [1.46, 9.83, 3.6], [1.9, 3.52, 2.81], [1.36, 10.48, 8.66], [1.91, 7.04, 5.09], [10.18, 8.14, 3.78], [3.71, 1.41, 8.11], [3.23, 2.33, 0.34], [5.98, 2.04, 0.8], [4.64, 3.78, 9.6], [8.31, 9.56, 7.61], [4.5, 8.7, 4.67], [8.64, 6.86, 8.38], [5.8, 6.4, 8.73], [6.76, 4.34, 6.49], [10.72, 9.93, 1.34], [8.16, 2.82, 4.23], [5.7, 10.2, 1.32], [9.34, 3.42, 7.05], [0.8, 1.54, 1.54], [6.52, 10.49, 5.53], [3.58, 9.97, 7.5], [8.13, 4.24, 0.7], [3.78, 0.17, 5.4], [9.91, 4.47, 9.54], [5.79, 8.25, 7.08]], "Si": [[3.76, 1.35, 4.26], [2.43, 6.63, 1.35], [10.39, 2.08, 0.93], [4.72, 7.21, 7.81], [6.77, 9.15, 1.88], [9.58, 4.77, 0.14], [7.69, 3.36, 7.34], [7.45, 10.54, 4.23], [4.43, 0.01, 8.49], [1.33, 3.13, 4.27]], "Ti": [[7.71, 0.32, 7.96], [1.27, 10.65, 2.05], [2.1, 5.38, 6.44], [4.98, 9.71, 5.99], [7.35, 8.05, 8.32], [1.9, 3.41, 0.96]], "Zr": [[0.6, 8.54, 5.03], [2.14, 0.54, 6.77], [5.25, 7.27, 10.62], [9.37, 1.85, 5.43], [10.59, 6.61, 8.86], [6.82, 5.89, 2.27], [2.4, 9.13, 9.92], [10.05, 7.81, 1.85], [6.28, 3.67, 10.52], [10.59, 2.67, 8.65], [5.66, 4.17, 4.81]]}}, "density": {"method": "The volume that VASP's r²SCAN+rVV10 gave after the learned potential's quench.", "known_error": "It was 4% from the measured density (root mean square) in 45 oxide glasses and dense films.", "g_per_cm3": 4.65}, "thermal_conductivity": {"method": "Calculated by the harmonic theory of Allen and Feldman, in r²SCAN+rVV10 without spin, by our plane-wave PAW DFT code. That relaxed the cell's atoms again at its volume, to 0.003 eV/Å, and found its force constants by perturbation theory, at 500 eV and Γ. They were interpolated to 4×4×4 wavevectors, with the long-ranged forces of the Born charges. A mode's diffusivity sums its couplings to the others by the heat flux, and we gave that sum's delta function a Gaussian's standard deviation of 1.2 meV, which is four spacings of the lower half of the modes. The modes have Bose–Einstein statistics, and the structure is frozen at every temperature. Anharmonicity, the long free paths of sound waves, any electrons' heat and a film's interfaces are left out.", "known_error": "It usually reads low, and it failed its check on films. For about 55 bulk oxide glasses at room temperature, it gave a median 0.8 of the measured value, and 0.65 to 1.1 for eight in ten. About a quarter of those were measured as diffusivities, which we multiplied by our own heat capacities. For 19 oxide and nitride films the median was 0.8 too, but that range was 0.5 to 1.6, and it predicted the changes between one laboratory's films no better than assuming none. In–Zn and In–Ga–Zn oxides read 0.45 to 0.75, and no oxide of Hf or Zr could be checked. Other temperatures are nearly unchecked, and the cold values can be much lower still, as Si₃N₄'s was at 100 K.", "cautions": ["Some of these results are doubtful; see the notes after them."], "at_300_k_w_per_m_k": 0.772, "along_x_y_and_z_at_300_k_w_per_m_k": [0.807, 0.701, 0.807], "by_temperature_w_per_m_k": {"100 K": 0.393, "150 K": 0.539, "200 K": 0.641, "250 K": 0.716, "300 K": 0.772, "400 K": 0.846, "500 K": 0.892, "600 K": 0.92}, "notes_on_the_results": {"cautions": ["In this cell, some interpolated modes away from Γ are imaginary, and are left out."]}}, "dielectric_response": {"method": "Perturbation theory in r²SCAN+rVV10 by our DFT code, on a shifted 2×2×2 mesh, with the ions' part from the harmonic modes at Γ. One soft mode can dominate that part in a cell.", "known_error": "These weren't themselves checked against measurements. In 356 oxide cells both constants were a median 2% above those of a method in VASP, whose static constant erred by about 25% against measured oxides. That one was 1.6 to 1.8 times too high for five of nine films with much La or Zr, and only 0.4 to 0.6 of the four highest measured constants, those of Nb₂O₅, SrTa₂O₆, LaLuO₃ and a bismuth borate.", "electronic_dielectric_constant": 3.69, "static_dielectric_constant": 14.1, "mean_born_charges_e": {"Hf": 4.94, "O": -2.24, "Si": 3.61, "Ti": 4.55, "Zr": 4.98}}, "run_times": ["r²SCAN+rVV10 relaxation, perturbation theory with a field and Allen–Feldman sums in our DFT code (99 atoms): 547 s on 16 vCPUs (AMD EPYC)."]}